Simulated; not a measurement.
{"formula": "Zn3In2S6", "space_group": "P3m1", "property": "band gap", "method": {"name": "HSE06, without phonons or spin–orbit coupling, but for the values that name the coupling", "program": "dft"}, "structure": {"cell": {"a": 3.859, "c": 18.157}, "sites": [["Zn", "1a", 0, 0, 0], ["Zn", "1a", 0, 0, 0.4222], ["Zn", "1b", "1/3", "2/3", 0.5892], ["In", "1b", "1/3", "2/3", 0.1845], ["In", "1c", "2/3", "1/3", 0.7957], ["S", "1a", 0, 0, 0.2401], ["S", "1a", 0, 0, 0.556], ["S", "1a", 0, 0, 0.8764], ["S", "1b", "1/3", "2/3", 0.046], ["S", "1b", "1/3", "2/3", 0.3848], ["S", "1b", "1/3", "2/3", 0.7232]], "relaxed_in": "r²SCAN+rVV10", "starting_structure": "a calculated one from the Materials Project"}, "values": {"band_gap_eV": 0.77, "gap_type": "direct", "valence_top_at": "Γ", "conduction_bottom_at": "Γ", "least_direct_gap_eV": 0.77, "band_gap_with_spin_orbit_eV": 0.75}, "measured": ["Measured: band gap 2.8 eV (optical absorption).", "Measured: band gap 2.74 eV (powder, diffuse reflectance)."], "ground_state": {"method": "r²SCAN+rVV10", "program": "dft", "energy_above_hull_meV_per_atom": 78, "band_gap_eV": 0.32, "magnetic_order": "none"}, "notes_on_the_results": {"notes": ["The valence bands are as high at A, to within 0.01 eV.", "The gap with spin–orbit coupling is HSE06's, less the 0.02 eV that the coupling takes from the gap in r²SCAN on this structure."], "on_the_method": {"known_error": "In our tests on 27 semiconductors to which it gave under 1 eV, HSE06 missed the measured gap by 0.2 eV on average."}}, "run_times": {"this_property": ["HSE06 single point with band energies (11 atoms, 98 k-points, bands at 1 k-point): 1.8 min on 16 vCPUs (Intel Xeon).", "r²SCAN single point, 2 runs (11 atoms): 3 s (36 k-points) and 7 s (200 k-points) on 4 vCPUs (AMD EPYC).", "r²SCAN single point with band energies (11 atoms, 144 k-points, bands at 79 k-points): 20 s on 16 vCPUs (Intel Xeon).", "r²SCAN single point with band energies (11 atoms, 144 k-points, bands at 12 k-points): 9 s on 4 vCPUs (AMD EPYC).", "r²SCAN+SOC single point with band energies (11 atoms, 98 k-points, with a search for the band edges): 1.7 min on 16 vCPUs (AMD EPYC).", "Together these used 62 vCPU-minutes.", "Of these, the runs added for a study of the band edges with spin–orbit coupling used 34 vCPU-minutes."]}}